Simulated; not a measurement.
{"formula": "V2CoRh", "space_group": "P4/mmm", "property": "altermagnetism and spin splitting", "method": {"name": "r²SCAN", "program": "dft", "known_error": "Its classing of a given order agreed with a second analysis for all 137 antiferromagnets in our tests, so it is as sure as the calculated order and structure."}, "notes": ["In the calculated order, spins are opposed in all of the Co–Co pairs at 2.70 Å and in none at 3.82 Å. The real crystal's pattern can be another.", "The remaining notes are on the crystal's structure and ground state.", "r²SCAN puts the magnetic metals Cr, Fe and Co too low in energy beside many of their compounds, so one that has been made can seem unstable, most of all where that element is among its competing phases.", "r²SCAN can give a metal moments that are too large, or that the real one lacks, and can choose the wrong order."], "structure": {"cell": {"a": 2.704, "c": 6.916}, "sites": [["V", "2g", 0, 0, 0.2363], ["Co", "1c", 0.5, 0.5, 0], ["Rh", "1d", 0.5, 0.5, 0.5]], "relaxed_in": "r²SCAN", "starting_structure": "a calculated one from the Alexandria database"}, "values": {"is_altermagnet": false, "largest_spin_moment_within_a_sphere_μB": 1.4}, "ground_state": {"method": "r²SCAN", "program": "dft", "energy_above_hull_meV_per_atom": 79, "magnetic_order": "antiferromagnetic"}, "notes_on_the_results": {"notes": ["It isn't an altermagnet, since a translation takes one spin's atoms to the other's, which makes the two spins' bands the same at every k-point. None of the orders that were searched is one."]}}